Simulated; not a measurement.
{"material": "amorphous Zr₆₃Al₂₂Cu₁₅", "nominal_atomic_percent": {"Al": 22.0, "Cu": 15.0, "Zr": 63.0}, "how_its_cells_were_made": "The learned potential PET-MAD-S 1.6 cooled 6 melts of about 100 atoms (starting temperature 2200 to 2400 K) at 24 to 26 K/ps, with its pressure corrected to DFT's, to 45% of their starting temperature, and then to 300 K in a few ps. VASP, in r²SCAN at one k-point, without spin, then relaxed each glass's atoms and volume at 0 K. So fast a quench leaves more disorder than a real glass has, and the composition may really crystallise or unmix.", "cell": "Number 5 of 6. One cell's values scatter about the glass's.", "atoms_in_the_cell": {"Al": 21, "Cu": 15, "Zr": 62}, "structure": {"method": "A learned potential's quench, relaxed in r²SCAN by VASP.", "cubic_cell_side_angstrom": 12.517, "positions_angstrom": {"Al": [[0.51, 12.15, 7.63], [11.55, 8.57, 1.62], [6.83, 8.94, 7.33], [9.85, 4.43, 6.03], [2.98, 4.7, 2.33], [4.41, 6.3, 0.85], [10.18, 0.2, 5.66], [4.92, 0.88, 10.93], [12.04, 3.45, 11.47], [11.66, 1.08, 0.16], [7.08, 4.22, 6.06], [4.79, 8.05, 9.15], [12.26, 9.28, 5.44], [9.62, 6.55, 1.51], [9.79, 11.7, 11.45], [1.37, 3.92, 7.5], [0.34, 7.16, 9.53], [1.13, 9.66, 0.34], [0.44, 7.06, 4.18], [6.5, 3.03, 10.59], [4.24, 0.02, 1.07]], "Cu": [[11.45, 11.12, 0.79], [4.22, 8.22, 6.73], [7.06, 1.51, 12.39], [1.21, 1.81, 3.99], [1.73, 7.91, 6.22], [8.27, 12.22, 4.02], [7.13, 7.42, 9.32], [0.88, 4.85, 9.7], [4.62, 12.4, 6.68], [9.59, 4.9, 11.16], [5.43, 10.32, 5.88], [5.68, 6.07, 7.71], [6.12, 1.06, 2.32], [4.75, 9.17, 3.95], [7.4, 2.99, 1.89]], "Zr": [[2.6, 1.56, 6.36], [8.84, 2.2, 7.51], [6.16, 6.93, 5.18], [0.35, 1.9, 9.31], [5.88, 1.74, 4.94], [6.74, 11.3, 12.12], [10.93, 4.29, 8.75], [3.75, 9.43, 1.45], [3.47, 3.2, 9.52], [10.17, 7.8, 4.06], [10.36, 12.3, 8.62], [10.56, 10.81, 3.42], [8.44, 9.88, 9.62], [1.36, 12.27, 1.77], [3.54, 2.09, 3.07], [5.71, 8.48, 11.8], [5.15, 5.55, 10.57], [8.77, 6.93, 6.74], [11.16, 4.88, 3.46], [9.67, 9.94, 6.55], [6.36, 10.94, 2.51], [9.97, 3.45, 1.14], [3.63, 11.79, 3.97], [1.34, 6.83, 1.59], [7.4, 12.05, 6.69], [2.88, 0.15, 9.11], [8.31, 5.43, 3.64], [11.76, 6.14, 12.07], [5.73, 2.13, 7.87], [7.84, 4.8, 8.89], [2.66, 7.52, 11.26], [7.29, 5.03, 0.2], [0.61, 3.39, 1.62], [2.26, 9.38, 8.97], [8.91, 9.66, 1.18], [1.51, 9.55, 3.32], [9.54, 2.18, 10.85], [4.18, 4.35, 6.05], [2.61, 10.45, 6.35], [4.8, 3.12, 0.46], [7.73, 9.4, 4.59], [5.63, 4.55, 3.24], [10.06, 7.18, 9.28], [3.35, 7.0, 4.12], [2.16, 1.53, 11.89], [5.33, 10.88, 8.89], [6.7, 7.66, 2.15], [11.89, 9.53, 8.18], [1.43, 4.43, 4.71], [7.57, 0.32, 9.69], [0.48, 11.98, 4.81], [8.79, 2.4, 4.18], [0.36, 11.65, 10.66], [11.28, 1.42, 3.12], [2.17, 4.66, 11.94], [11.35, 9.12, 11.14], [3.51, 10.77, 11.37], [11.85, 2.42, 6.22], [12.03, 6.38, 6.72], [8.56, 7.53, 11.61], [8.92, 0.35, 1.39], [2.77, 6.29, 8.15]]}}, "density": {"method": "The volume that VASP's r²SCAN gave after the learned potential's quench.", "known_error": "Against 31 measured amorphous metals it was 3% high on average, and its root-mean-square error in a change was 9%.", "g_per_cm3": 6.08}, "resistivity": {"method": "Calculated by the Kubo–Greenwood formula, in r²SCAN without spin, by our plane-wave PAW DFT code, at 500 eV on a shifted 3×3×3 mesh. The formula's delta function is broadened to a half-width of 0.1 eV at 1/e of its height. The conductivity is averaged over the axes. The structure is VASP's relaxed one, with no thermal motion, so the temperature enters only by the Fermi function. Spin–orbit coupling, localisation beyond the cell, and a real sample's impurities, voids and surfaces are left out.", "known_error": "It narrowly missed our bar on 93 measured amorphous metals with under 40% of Mn, Fe and Co. It was about 10% low on average, and the root-mean-square error of the logarithm was 26% (32% among films), against 53% for one constant. By a split made afterwards, the 71 that are based on transition metals give 21% against 28%, with 83% of clearly different pairs in the right order, where our bar is 85%. All ten that measure over 300 µΩ cm came out at 0.4 to 0.7 of that. Only one of the 93 held nitrogen, and none was a boride or phosphide of an early transition metal.", "at_300_k_microohm_cm": 169.0, "at_other_broadenings_microohm_cm": {"0.05 eV": 183.0, "0.2 eV": 168.0, "0.4 eV": 163.0}, "notes_on_the_results": {"cautions": ["Among the checked alloys that were calculated at 100 to 200 µΩ cm, one constant did as well as this method (22%), so a small difference from another such alloy may not be real."]}}, "density_of_states": {"method": "Our sums over the same levels, in r²SCAN without spin, by our plane-wave PAW DFT code, each broadened by exp(−x²/s²) with s = 0.15 eV, and counting both spins.", "known_error": "It wasn't checked against measurements. A measured Sommerfeld coefficient is larger than the bare one, by the electrons' coupling to vibrations and spins.", "at_the_fermi_level_per_ev_and_atom": 0.9}, "run_times": ["r²SCAN ground state and Kubo–Greenwood sums in our DFT code (98 atoms): 268 s on 16 vCPUs (AMD EPYC)."]}